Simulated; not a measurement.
{"formula": "ZrPd5Pt2", "space_group": "Pbam", "property": "relaxed structure and formation energy", "method": {"name": "r²SCAN", "program": "our DFT code", "known_error": "On alloys and other crystals with few anions or none in our tests, it missed measured formation enthalpies by 0.05 eV per atom and volumes by 1.5% on average. Its competing phases and elements may have used any of our builds. Put on one zero, their energies agreed within 0.13 meV per atom in nine of ten, but about one magnetic run in fifty ended in another state."}, "notes": ["A learned potential took the relaxation's first steps, and DFT finished it. No distortion of lower symmetry was looked for, except any that an order of spins or orbitals brings, so the crystal may be unstable against one.", "The values with spin–orbit coupling rest on a further run, with no atom moved. All the others leave it out. In our tests on six compounds, our DFT code and VASP differed by 0.01 eV per atom on average in the coupling's effect on the formation energy.", "The hull is built from a list of measured and predicted phases of these elements, in the same method. Most of those were relaxed by a learned potential and then loosely by DFT, which in a few left the potential's cell as it was.", "In our tests the cohesive energies of 22 transition metals missed by 0.4 eV per atom on average, and a compound carries its elements' errors in proportion.", "The states at the Fermi level are averaged over about 0.1 eV.", "A label such as Pd1 counts that element's sites, in the structure's order.", "The formation energy is relative to ω-Zr (lower in r²SCAN than its usual form), fcc Pd (ferromagnetic in r²SCAN, unlike the real metal; the moments lower that metal by about 10 meV per Pd atom) and fcc Pt.", "Our list of phases has no other structure of this formula, so none was compared."], "structure": {"cell": {"a": 5.596, "b": 11.208, "c": 3.976}, "sites": [["Zr", "2a", 0, 0, 0], ["Pd", "2c", 0, 0.5, 0], ["Pd", "4g", 0.0041, 0.247, 0], ["Pd", "4h", 0.2502, 0.8738, 0.5], ["Pt", "4h", 0.2479, 0.6231, 0.5]], "relaxed_in": "r²SCAN", "before_relaxation": {"source": "a calculated one from the Alexandria database", "space_group": "Pbam", "cell": {"a": 5.668, "b": 11.333, "c": 3.991}, "sites": [["Zr", "2a", 0, 0, 0], ["Pd", "2c", 0, 0.5, 0], ["Pd", "4g", 0.0045, 0.2472, 0], ["Pd", "4h", 0.2498, 0.8741, 0.5], ["Pt", "4h", 0.2477, 0.6233, 0.5]]}}, "values": {"formation_energy_eV_per_atom": -0.525, "energy_above_hull_meV_per_atom": 17, "cohesive_energy_eV_per_atom": 5.22, "band_gap_eV": 0.0, "states_at_fermi_level_per_eV_per_atom": 0.7, "unenhanced_sommerfeld_coefficient_mJ_per_K2_per_mol_of_atoms": 1.64, "density_g_per_cm3": 13.5, "volume_Å3_per_atom": 15.59, "magnetic_order": "none", "formation_energy_with_spin_orbit_eV_per_atom": -0.515, "band_gap_with_spin_orbit_eV": 0.0, "states_at_fermi_level_with_spin_orbit_per_eV_per_atom": 0.71, "dimensions_of_bonding": 3, "is_polar": false, "nearest_neighbours_Å": {"Zr–Pd": 2.77, "Pd–Pt": 2.79}, "neighbours": {"Zr": "8 Pd (2 at 2.77, 2 at 2.80 and 4 at 2.81 Å) and 4 Pt at 2.80 Å [cuboctahedron]", "Pd1": "4 Pt at 2.79 Å, 2 Zr at 2.80 Å and 6 Pd (4 at 2.81 and 2 at 2.84 Å) [cuboctahedron]", "Pd2": "1 Zr at 2.77 Å, 4 Pt (2 at 2.79 and 2 at 2.84 Å) and 7 Pd (6 at 2.80 and 1 at 2.84 Å) [cuboctahedron]", "Pd3": "4 Pt (2 at 2.79 and 2 at 2.81 Å), 6 Pd (4 at 2.80 and 2 at 2.81 Å) and 2 Zr at 2.81 Å [cuboctahedron]", "Pt": "10 Pd (6 at 2.79, 2 at 2.81 and 2 at 2.84 Å) and 2 Zr at 2.80 Å [cuboctahedron]"}, "shortest_distances_of_other_pairs_Å": {"Pt–Pt": 3.91, "Zr–Zr": 3.98}, "lowest_mixture_of_other_formulas": [{"formula": "ZrPd6Pt2", "space_group": "P4_2/mnm", "share_of_atoms": 0.787, "formation_energy_eV_per_atom": -0.483, "structure_is_by_analogy": true}, {"formula": "ZrPd8", "space_group": "I4/mmm", "share_of_atoms": 0.113, "formation_energy_eV_per_atom": -0.439, "structure_is_by_analogy": true}, {"formula": "ZrPt3", "space_group": "P6_3/mmc", "share_of_atoms": 0.1, "formation_energy_eV_per_atom": -1.119, "structure_is_from": "the Materials Project"}], "energy_above_that_mixture_meV_per_atom": 17}, "notes_on_the_results": {"notes": ["No lower state came from starting with parallel or opposed spins."]}, "run_times": {"relaxation_and_ground_state": ["The learned potential PET-MAD, first guess at the structure, which DFT may not use (16 atoms): 13 s on 4 vCPUs (Intel Xeon).", "Our DFT code, r²SCAN single point, 3 runs (16 atoms): from 19 s (32 k-points, spin-polarised) to 21 s (160 k-points, light settings) on 4 vCPUs (AMD EPYC), summing to 61 s.", "Our DFT code, r²SCAN single point, 9 runs: from 11 s (16 atoms, 140 k-points, spin-polarised, light settings) to 50 s (16 atoms, 378 k-points) on 16 vCPUs, summing to 3.2 min.", "Our DFT code, r²SCAN relaxation (16 atoms, 180 k-points, 5 steps): 20 s on 16 vCPUs (Intel Xeon).", "Our DFT code, r²SCAN single point with band energies (16 atoms, 180 k-points, bands at 179 k-points): 14 s on 16 vCPUs (AMD EPYC).", "Our DFT code, r²SCAN single point with density of states (16 atoms, 72 k-points, 576-point k-mesh for the density of states): 25 s on 16 vCPUs (Intel Xeon).", "Our DFT code, r²SCAN+SOC single point with density of states (16 atoms, 72 k-points, 576-point k-mesh for the density of states): 30 s on 16 vCPUs (AMD EPYC).", "Together these used 79 vCPU-minutes."]}}